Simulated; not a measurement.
{"formula": "EuIrSi3", "space_group": "I4mm", "property": "Mössbauer parameters", "of": {"nucleus": "151Eu"}, "method": {"name": "r²SCAN", "program": "dft", "known_error": "In our tests its isomer shifts missed 26 measured ones by 1.3 mm/s on average, of a range of 14."}, "notes": ["The parameters are for atoms at rest. Velocities are for the γ ray of 21.54 keV. The coupling is eQVzz, for the ground level's tabulated quadrupole moment Q of +903 mb (Stone, IAEA, INDC(NDS)-0833, 2021).", "The isomer shift is against EuF₃, from the density at the nucleus by a straight line that is fitted to the measured shifts of 26 sites. It spreads the shifts of Eu(II) about half as widely again as they are measured. For Eu(III) it has held only in oxides and a fluoride. Beside Cl and Br, r²SCAN left that ion partly divalent, and its shift 4 mm/s too low. We haven't compared this nucleus's calculated couplings with measured ones.", "Spin–orbit coupling is left out, which can move the gradients at and beside Eu and Ir. In our tests it moved some heavy elements' by next to nothing, and Bi's in Bi₂Se₃ by over half.", "The gradients are those of the magnetic state, whose order, uneven filling of the orbitals or slight distortion can give a site a gradient or an asymmetry that the structure's symmetry forbids.", "In a metal, Eu that is really trivalent or of intermediate valence can come out too nearly divalent, with a shift that is several mm/s too low.", "The remaining notes are on the crystal's structure and ground state.", "r²SCAN puts Eu's filled 4f levels too high, which narrows the gap of a compound of divalent Eu or closes it, and its volume can be 5% too small. It also binds trivalent Eu too weakly, by about 0.6 eV for each Eu atom beyond its usual error, in our test against measurement.", "r²SCAN can choose the wrong magnetic order in a metal."], "values": {"sites": {"Eu": {"isomer_shift_mm_per_s": -7.7, "quadrupole_coupling_mm_per_s": 5.49, "Vzz_1e21_V_per_m2": 4.37, "asymmetry": 0, "Vzz_axis": "along c (towards a neighbouring Ir)"}}}, "structure": {"cell": {"a": 4.224, "c": 9.862}, "sites": [["Eu", "2a", 0, 0, 0], ["Ir", "2a", 0, 0, 0.3468], ["Si", "2a", 0, 0, 0.586], ["Si", "4b", 0, 0.5, 0.2379]], "relaxed_in": "r²SCAN", "starting_structure": "a calculated one from the Materials Project"}, "measured": ["The measured isomer shift of its Eu atoms is −7.92 ± 0.05 mm/s, against EuF₃, at 4.2 K, by Mössbauer spectroscopy, on a polycrystal (Maurya et al., arXiv:1502.00285, 2015)."], "ground_state": {"method": "r²SCAN", "program": "dft", "energy_above_hull_meV_per_atom": 0, "magnetic_order": "antiferromagnetic"}, "notes_on_the_results": {"notes": ["No hyperfine field is given, since in our tests at Eu and Gd its contact part was 3 to 8 times the whole measured field.", "The remaining notes are on the crystal's structure and ground state.", "Spin–orbit coupling takes the ground state's density of states at the Fermi level from 0.45 to 0.57 per eV per atom."]}, "run_times": {"this_property": ["r²SCAN single point with electric field gradients, 2 runs (10 atoms, spin-polarised): 28 s (1,152 k-points) and 40 s (2,250 k-points) on 16 vCPUs (AMD EPYC)."]}}